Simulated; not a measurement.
{"reaction": "[SiO₂(OH)₂]²⁻ + C₆H₈O₇ ⇌ [Si(C₆H₅O₇)(OH)₃]²⁻ + H₂O", "what": "Exchange of hydroxide, oxide or water for C₆H₈O₇, to give Si(IV) with 1 × citrate, at a net charge of −2", "ligand": {"name": "citrate", "as_a_neutral_molecule": "C₆H₈O₇", "SMILES_without_its_movable_protons,_and_with_its_donors_numbered": "[O-:1]C(CC([O-:4])=[O:5])(CC([O-:6])=[O:7])C([O-:2])=[O:3]"}, "about": "An equilibrium in water at 25 °C and infinite dilution, of the sort that decides what wet etches, cleans and polishes dissolve and keep in solution. A complex here has one central atom, and is given in its lowest form found, with whatever number of bound waters that has. Ions and ligands are crossed to fill series, so many of these species would really precipitate, polymerise or react further, or form too slowly to be seen, and none of that is considered.", "series": ["Exchange of hydroxide, oxide or water for C₆H₈O₇, to give M(IV) with 1 × citrate, at a net charge of −2", "Exchange of hydroxide, oxide or water for L, with a charge of 0, to give Si(IV) with 1 × L, at a net charge of −2", "Exchange of hydroxide, oxide or water for C₆H₈O₇, to give Si(IV) with n × citrate, at a net charge of −2", "Exchange of hydroxide, oxide or water for C₆H₈O₇, to give Si(IV) with 1 × citrate, at a net charge of q"], "method": {"solvent": "There are two models of the water, both inside a continuum. The fuller one gives each solute 12 explicit outer waters, beyond any that are bound to its centre. The other has no outer waters. The continuum has no hydrogen bonds, and hydrates small or highly charged ions too weakly, so without outer waters a reaction that neutralises charge is often too favourable by many powers of ten.", "structures": "The learned potential OrbMol-v2, with a cheap continuum and corrections from DFT, searched the number of bound waters, the donors, the protons' places, the shape and the conformation. The lowest forms were then relaxed in B3LYP-D4 by PySCF, in C-PCM water with SMD's radii, with def2-SVP on H to F, def2-TZVP on heavier atoms (less the main groups' f functions), and diffuse functions on N, chalcogens and halogens. They were ranked by their free energy in ωB97M-V, the main method, less 8 kJ/mol for each bound water, which is our estimate of its gain from outer waters. The lowest was given outer waters, as were any close second and any likely form with one or two more bound waters, which may last only among outer ones. The lowest of those was then taken, by that method and the potential's vibrations, or by DFT's own where those were in doubt. It's used in every method. The model with no outer waters uses the form from which that cluster was begun, which needn't be its own lowest. Except under its clusters, a species is described below as it is with no outer waters.", "outer_waters": "The learned potential searched about 250 arrangements of the outer waters on that form, and B3LYP-D4 relaxed the whole of the likeliest cluster in which the solute keeps its protons and ligands. Its vibrations are from one-sided differences of DFT's forces, less the potential's estimate of their anharmonic error. A solute X has the chemical potential of X(H₂O)₁₂, less that of (H₂O)₁₂ at a twelfth of the liquid's concentration. One minimum so stands for the liquid's many arrangements. Bound waters may come off as it relaxes, which leaves more than 12 outer ones, and those further ones are subtracted at water's own chemical potential. The solute's conformation isn't searched again among the waters, so it may keep an inner hydrogen bond that they would really open. A free ligand, or an ion with only water's ligands, usually has the mean of two or three independent searches. Any CCSD(T) value with outer waters is ωB97M-V's, plus what CCSD(T) changes in the reaction without them, in which each proton is for this counted as H₃O⁺ less H₂O. There is none if a species has another form among the waters.", "free_energies": "All methods share the terms for nuclear motion: a rigid rotor with B3LYP-D4's unscaled harmonic vibrations, from differences of its forces, with Grimme's free-rotor entropy for modes under about 100 cm⁻¹. Small imaginary wavenumbers, which waters' nearly free turns often give, count as real. The terms include the spin's multiplicity and the symmetry number, which for a complex and its clusters is that of its donors on the nearest ideal polyhedron, halved if it's chiral and its ligand isn't. A linear complex has the whole molecule's, if that is larger. Other forms, conformers and orbital degeneracy aren't counted. Solutes are at 1 mol/L, and water is the pure liquid.", "open_forms": "Where one of the free ligand's lowest forms was closed by a hydrogen bond from an acidic OH, its open conformers were searched too, and the lowest was also given outer waters, unless it lay far higher.", "further_searches": "DFT also relaxed a form of [Si(C₆H₅O₇)(OH)₃]²⁻ that was taken from a like ion or from a second search, and compared it with outer waters.", "energies": "Final energies are single points by PySCF, in the def2-TZVPD basis with density fitting, in SMD's continuum of water at 25 °C, with SMD18's radii for Br and I and at least 2 Å for each metal. Elements past Kr have def2's scalar-relativistic core potentials, and there is no other relativity, no spin–orbit coupling and no counterpoise correction. The second continuum is C-PCM, with 1.2 times the van der Waals radii (1.32 Å for H, and at least 2.4 Å for metals) and no surface tensions. The values in a vacuum are on the same structures. There most ions with two or more negative charges don't bind their last electrons, which only the basis holds in. CCSD(T) is a composite estimate of its basis limit in a vacuum, with ωB97M-V's solvation energy added: Hartree–Fock in quadruple zeta, MP2's correlation extrapolated from triple and quadruple zeta (both by PySCF), and Psi4's DLPNO-CCSD(T) less its local MP2 in triple zeta, with its normal cut-offs, but for a tight one on pairs and looser ones on triples. The bases are jun-cc-pV(n+d)Z for H, B to F and Al to Cl, cc-pwCVnZ for the d block, and aug-cc-pwCVnZ less its highest diffuse shell for the heavier p block, with core potentials from Cu on. The d block's outer cores and the heavier p block's d shells are correlated, and other cores are frozen. On 14 small reactions of ours, the local approximation was 0.014 eV (0.6% of their mean size) from canonical CCSD(T) on average, and at most 0.04 eV (3%), and bound every complex a little too weakly.", "water": "With outer waters, a water molecule's chemical potential is the step from (H₂O)₁₂ to (H₂O)₁₃, by the means of about 16 searches of each. Without them, it's that of one molecule in the continuum, at 55.34 mol/L.", "properties": "Charges, spins and Wiberg's bond orders are of ωB97M-V's orbitals in SMD, in intrinsic atomic orbitals that are built on the free atoms' Hartree–Fock orbitals. The frontier levels are that calculation's too, where the lowest empty one is often a diffuse state, and the dipole is about the centre of mass.", "tests": "Of 464 species that were searched again with twice the starts, 13 came out over 14 kJ/mol lower with outer waters, which is 2.5 powers of ten in a constant, and 13 as much higher. The largest fall was 25 kJ/mol. Of 925 searches of outer waters on ions that had several, 1 ended over 25 kJ/mol above their middle one, or the lower of two. Such a stray is left out, but wouldn't be noticed in a complex with a ligand, which nearly always has only one. In 189 reactions with no outer waters, ωB97M-V/def2-QZVPPD was 2.9 kJ/mol from the main method on average (4.2% of their free energies' mean size). In 189 reactions with no outer waters, ωB97M-V by Psi4 was 0.9 kJ/mol from the main method on average (1.3% of their free energies' mean size).", "runs": "The runs below include those on rival forms, whose warnings needn't apply to the forms that are used."}, "results": [{"model": "with 12 outer waters", "equation": "[SiO₂(OH)₂]²⁻ + C₆H₈O₇ ⇌ [Si(C₆H₅O₇)(OH)₃]²⁻ + H₂O", "known_error": "We found too few measured constants of this sort to check it. As a rough guide, this is the check of our binding constants. Against 553 binding constants that were measured, or follow from measured constants, ωB97M-V's values with 12 outer waters were 2.5 powers of ten off on average (50% of their mean size), with a mean error of +1.8.", "scatter": "Independent searches of one solute's outer waters scatter by about 6 kJ/mol, which here is a standard deviation of about 1.3 in the value.", "log₁₀ K of exchange": {"ωB97M-V": 14.4, "PBE0-D3(BJ)": 13.0, "r²SCAN-D4": 11.3, "CCSD(T)": 14.3}, "agreement": "The 4 methods agree in sign, and span 3.1, or 22% of ωB97M-V's value. They share the structures and the model of the water, whose errors aren't in that spread."}, {"model": "with no outer waters", "equation": "[SiO₂(OH)₂]²⁻ + C₆H₈O₇ ⇌ [Si(C₆H₅O₇)(OH)₃]²⁻ + H₂O", "known_error": "We found too few measured constants of this sort to check it. As a rough guide, this is the check of our binding constants. Against 553 binding constants that were measured, or follow from measured constants, ωB97M-V's values with no outer waters were 9.3 powers of ten off on average (185% of their mean size), with a mean error of +9.3.", "log₁₀ K of exchange": {"ωB97M-V": 29.6, "PBE0-D3(BJ)": 31.4, "r²SCAN-D4": 31.1, "LC-ωPBE-D3(BJ)": 31.4, "CCSD(T)": 29.5}, "agreement": "The 5 methods agree in sign, and span 1.9, or 6% of ωB97M-V's value. They share the structures and the model of the water, whose errors aren't in that spread.", "in_another_continuum": {"ωB97M-V in C-PCM": 36.9}}], "free_energy's_parts_kJ_per_mol": {"ωB97M-V energy in a vacuum": -538.0, "ωB97M-V SMD solvation": 344.4, "B3LYP-D4 nuclear motion, with spin and symmetry": 24.9, "total with no outer waters": -168.8, "ωB97M-V change to the model with outer waters": 86.4, "total with 12 outer waters": -82.4}, "species": [{"species": "[SiO₂(OH)₂]²⁻", "spin": "singlet", "coordination_number": 4, "shape": "tetrahedral", "bonds_to_the_centre": [{"donor": "O", "B3LYP-D4_lengths_Å": [1.593, 1.598], "ωB97M-V_bond_orders": [1.0, 1.0]}, {"donor": "OH", "B3LYP-D4_lengths_Å": [1.719, 1.719], "ωB97M-V_bond_orders": [0.59, 0.59]}], "ωB97M-V_charges_e": {"Si": 1.77, "OH, on average": -0.59, "O, on average": -1.3}, "most_positive_proton": {"on": "O", "ωB97M-V_charge_e": 0.391, "B3LYP-D4_bond_length_Å": 0.967}, "ωB97M-V_levels_eV": {"highest filled": -8.659, "lowest empty": 0.927}, "ωB97M-V_dipole_D": 7.81, "ωB97M-V_SMD_solvation_energy_kJ_per_mol": -1032.9, "CCSD_T1_diagnostic": 0.0175, "B3LYP-D4_zero_point_energy_kJ_per_mol": 88.7, "symmetry_number": 2, "searched": {"relaxations by the learned potential": 264, "constitutions ranked by DFT": 9, "forms that DFT began to relax": 7}, "its_clusters_with_outer_waters": [{"hydrogen_bonds_given_to_the_outer_waters": 2, "hydrogen_bonds_taken_from_them": 8, "ωB97M-V_charge_on_them_e": -0.68, "B3LYP-D4_bonds_to_the_centre_Å": {"O": [1.605, 1.613], "OH": [1.678, 1.679]}, "ωB97M-V_chemical_potential_less_that_with_no_outer_waters_kJ_per_mol": -88.7}, {"hydrogen_bonds_given_to_the_outer_waters": 2, "hydrogen_bonds_taken_from_them": 8, "ωB97M-V_charge_on_them_e": -0.65, "B3LYP-D4_bonds_to_the_centre_Å": {"O": [1.605, 1.615], "OH": [1.678, 1.683]}, "ωB97M-V_chemical_potential_less_that_with_no_outer_waters_kJ_per_mol": -84.2}, {"hydrogen_bonds_given_to_the_outer_waters": 2, "hydrogen_bonds_taken_from_them": 8, "ωB97M-V_charge_on_them_e": -0.67, "B3LYP-D4_bonds_to_the_centre_Å": {"O": [1.61, 1.61], "OH": [1.667, 1.688]}, "ωB97M-V_chemical_potential_less_that_with_no_outer_waters_kJ_per_mol": -87.5}]}, {"species": "C₆H₈O₇", "spin": "singlet", "the_ligands'_movable_protons_are_on": {"alcohol O": 1, "carboxyl O (like atom 4)": 2, "carboxyl O (like atom 2)": 1}, "most_positive_proton": {"on": "O", "ωB97M-V_charge_e": 0.437, "B3LYP-D4_bond_length_Å": 0.977}, "ωB97M-V_most_negative_donor's_charge_e": -0.63, "ωB97M-V_levels_eV": {"highest filled": -10.718, "lowest empty": 0.805}, "ωB97M-V_dipole_D": 6.27, "ωB97M-V_SMD_solvation_energy_kJ_per_mol": -93.7, "CCSD_T1_diagnostic": 0.0152, "B3LYP-D4_zero_point_energy_kJ_per_mol": 398.0, "symmetry_number": 1, "searched": {"relaxations by the learned potential": 528, "constitutions ranked by DFT": 5, "forms that DFT began to relax": 12}, "other_forms": [{"form": "C₆H₈O₇", "spin": "singlet", "the_ligands'_movable_protons_are_on": {"alcohol O": 1, "carboxyl O (like atom 4)": 2, "carboxyl O (like atom 2)": 1}, "conformation": "closed by a hydrogen bond from an acidic OH to another of its oxygens", "free_energy_above_it_with_no_outer_waters_kJ_per_mol": {"ωB97M-V": 4.2, "PBE0-D3(BJ)": 1.1, "r²SCAN-D4": 2.1, "LC-ωPBE-D3(BJ)": 2.2}}], "forms_compared_with_outer_waters": {"about": "Each is from its own search, and as DFT left it. Their free energies are by ωB97M-V and the learned potential's vibrations, and are unsure by about 10 kJ/mol. ", "forms": [{"form": "C₆H₈O₇", "spin": "singlet", "the_ligands'_movable_protons_are_on": {"alcohol O": 1, "carboxyl O (like atom 4)": 2, "carboxyl O (like atom 2)": 1}, "free_energy_kJ_per_mol": 0}, {"form": "C₆H₈O₇", "spin": "singlet", "the_ligands'_movable_protons_are_on": {"alcohol O": 1, "carboxyl O (like atom 4)": 2, "carboxyl O (like atom 2)": 1}, "conformation": "closed by a hydrogen bond from an acidic OH to another of its oxygens", "free_energy_kJ_per_mol": 3}]}, "its_clusters_with_outer_waters": [{"hydrogen_bonds_given_to_the_outer_waters": 3, "hydrogen_bonds_taken_from_them": 6, "ωB97M-V_charge_on_them_e": 0.13, "ωB97M-V_chemical_potential_less_that_with_no_outer_waters_kJ_per_mol": -11.0}, {"hydrogen_bonds_given_to_the_outer_waters": 3, "hydrogen_bonds_taken_from_them": 5, "ωB97M-V_charge_on_them_e": 0.15, "ωB97M-V_chemical_potential_less_that_with_no_outer_waters_kJ_per_mol": -15.3}, {"hydrogen_bonds_given_to_the_outer_waters": 3, "hydrogen_bonds_taken_from_them": 6, "ωB97M-V_charge_on_them_e": 0.14, "ωB97M-V_chemical_potential_less_that_with_no_outer_waters_kJ_per_mol": -0.6}]}, {"species": "[Si(C₆H₅O₇)(OH)₃]²⁻", "spin": "singlet", "coordination_number": 5, "shape": "trigonal bipyramidal", "opposite_each_other": ["OH and carboxyl O (like atom 2) of C₆H₅O₇"], "bonds_to_the_centre": [{"donor": "alcohol O of C₆H₅O₇", "B3LYP-D4_lengths_Å": [1.686], "ωB97M-V_bond_orders": [0.65]}, {"donor": "carboxyl O (like atom 2) of C₆H₅O₇", "B3LYP-D4_lengths_Å": [1.921], "ωB97M-V_bond_orders": [0.39]}, {"donor": "OH", "B3LYP-D4_lengths_Å": [1.676, 1.679, 1.715], "ωB97M-V_bond_orders": [0.7, 0.69, 0.62]}], "ωB97M-V_charges_e": {"Si": 1.86, "C₆H₅O₇": -2.24, "OH, on average": -0.54}, "the_ligands'_movable_protons_are_on": {"carboxyl O (like atom 4)": 1}, "most_positive_proton": {"on": "O", "ωB97M-V_charge_e": 0.405, "B3LYP-D4_bond_length_Å": 0.968}, "ωB97M-V_levels_eV": {"highest filled": -9.762, "lowest empty": 0.828}, "ωB97M-V_dipole_D": 9.32, "ωB97M-V_SMD_solvation_energy_kJ_per_mol": -751.4, "CCSD_T1_diagnostic": 0.0154, "B3LYP-D4_zero_point_energy_kJ_per_mol": 426.3, "symmetry_number": 1, "searched": {"relaxations by the learned potential": 924, "constitutions ranked by DFT": 89, "forms that DFT began to relax": 14}, "other_forms": [{"form": "[Si(C₆H₅O₇)(OH)₃]²⁻", "spin": "singlet", "shape": "trigonal bipyramidal", "donors": {"alcohol O of C₆H₅O₇": 1, "carboxyl O (like atom 2) of C₆H₅O₇": 1, "OH": 3}, "the_ligands'_movable_protons_are_on": {"carboxyl O (like atom 4)": 1}, "free_energy_above_it_with_no_outer_waters_kJ_per_mol": {"ωB97M-V": 10.9, "PBE0-D3(BJ)": 13.7, "r²SCAN-D4": 13.9, "LC-ωPBE-D3(BJ)": 13.2}}], "B3LYP-D4_harmonic_wavenumbers_cm⁻¹": "23 52 62 85 110 122 150 170 189 210 220 248 252 270 298 341 365 376 388 426 432 436 480 485 511 575 619 637 667 689 713 758 791 811 822 824 873 902 917 921 937 958 970 990 1079 1104 1157 1195 1230 1242 1302 1340 1350 1384 1402 1443 1456 1510 1582 1700 1720 2087 3068 3090 3132 3154 3814 3817 3832", "B3LYP-D4_atoms_Å": "Si 0.000 0.000 0.000; O -1.299 -1.043 0.258; C -1.263 -2.382 -0.189; C -1.395 -3.288 1.061; C -1.561 -4.789 0.814; O -0.642 -5.570 1.134; O -2.674 -5.174 0.308; C -2.338 -2.584 -1.282; C -3.757 -2.366 -0.793; O -4.306 -3.340 -0.100; O -4.380 -1.335 -1.032; C 0.117 -2.596 -0.839; O 0.848 -1.537 -0.781; O 0.456 -3.667 -1.344; H -0.510 -3.118 1.689; H -2.274 -2.933 1.621; H -2.141 -1.862 -2.085; H -2.248 -3.598 -1.695; O -0.865 1.275 0.752; O 0.185 0.703 -1.513; O 1.307 0.102 1.044; H -3.633 -4.144 0.063; H -0.314 2.030 1.000; H -0.207 1.587 -1.560; H 2.012 -0.536 0.866", "its_clusters_with_outer_waters": [{"hydrogen_bonds_given_to_the_outer_waters": 2, "hydrogen_bonds_taken_from_them": 9, "ωB97M-V_charge_on_them_e": -0.43, "B3LYP-D4_bonds_to_the_centre_Å": {"alcohol O of C₆H₅O₇": [1.709], "carboxyl O (like atom 2) of C₆H₅O₇": [1.917], "OH": [1.659, 1.666, 1.721]}, "ωB97M-V_chemical_potential_less_that_with_no_outer_waters_kJ_per_mol": -18.4}], "the_first_cluster's_B3LYP-D4_atoms_Å": "Si 0.000 0.000 0.000; O -1.566 -0.614 0.299; C -1.815 -2.003 0.178; C -1.906 -2.566 1.619; C -2.114 -4.069 1.747; O -1.224 -4.758 2.308; O -3.196 -4.564 1.293; C -3.033 -2.262 -0.738; C -4.386 -1.934 -0.153; O -4.892 -2.779 0.712; O -5.023 -0.930 -0.478; C -0.592 -2.599 -0.543; O 0.330 -1.735 -0.746; O -0.541 -3.789 -0.872; H -0.983 -2.284 2.140; H -2.739 -2.054 2.125; H -2.893 -1.671 -1.650; H -3.034 -3.326 -1.011; O -0.386 1.557 0.622; O 0.342 0.570 -1.528; O 1.191 -0.301 1.114; H -4.235 -3.555 0.928; H -0.524 1.575 1.579; H 0.247 1.543 -1.669; H 1.581 -1.207 1.150; O 0.832 -3.656 3.692; H 0.074 -4.061 3.197; H 1.250 -4.394 4.162; O -3.205 0.968 1.927; H -3.165 1.808 1.442; H -2.670 0.357 1.371; O -5.933 0.412 1.882; H -5.947 -0.103 1.053; H -4.974 0.621 1.972; O -2.409 2.926 -0.546; H -1.702 2.410 -0.082; H -2.930 2.252 -1.035; O 0.125 -6.792 1.096; H 0.376 -7.478 1.734; H -0.367 -6.115 1.621; O -1.628 0.007 -3.424; H -2.431 0.308 -2.941; H -0.905 0.098 -2.762; O 1.863 -4.955 -0.186; H 1.436 -5.673 0.329; H 1.090 -4.518 -0.609; O -3.821 0.995 -2.012; H -4.271 0.301 -1.470; H -4.513 1.374 -2.573; O -0.162 3.204 -2.258; H -0.435 2.980 -3.178; H -1.005 3.261 -1.756; O -2.554 -6.980 -0.054; H -2.853 -6.175 0.421; H -1.624 -7.076 0.230; O 2.349 -2.775 1.553; H 2.226 -3.518 0.919; H 1.854 -3.070 2.354; O -0.937 2.283 -4.780; H -1.244 1.430 -4.377; H -1.738 2.700 -5.131"}], "run_times": ["a search by a learned potential (OrbMol-v2, with a cheap continuum), with single points by B3LYP-D4 in C-PCM water in PySCF, 2 runs (3 to 13 atoms): 18 to 65 s each on 8 vCPUs (AMD EPYC, Intel Xeon).", "relaxation of the likeliest forms by B3LYP-D4 in C-PCM water, in PySCF, 3 runs (3 to 13 atoms): 17 to 113 s each on 4 vCPUs (AMD EPYC).", "a search by a learned potential (OrbMol-v2, with a cheap continuum), with single points and forces by B3LYP-D4 in C-PCM water in PySCF (13 atoms): 115 s on 8 vCPUs (AMD EPYC).", "vibrations by B3LYP-D4 in C-PCM water, in PySCF, 2 runs (3 to 7 atoms): 5 to 53 s each on 4 vCPUs (AMD EPYC).", "def2-TZVPD single points in PySCF, in four functionals in SMD water, and in ωB97M-V also in C-PCM and a vacuum, 10 runs (3 to 21 atoms): 11 to 1,113 s each on 4 vCPUs (AMD EPYC, Intel Xeon).", "a search for forms with more bound waters by a learned potential (OrbMol-v2, with a cheap continuum), with single points by B3LYP-D4 in C-PCM water in PySCF, 2 runs (13 to 28 atoms): 33 to 117 s each on 8 vCPUs (AMD EPYC).", "a search of outer waters by a learned potential (OrbMol-v2, with a cheap continuum), 11 runs (43 to 61 atoms): 693 to 1,247 s each on 32 vCPUs (AMD EPYC, Intel Xeon).", "relaxation with outer waters by B3LYP-D4 in C-PCM water, in PySCF, 9 runs (43 to 57 atoms): 641 to 1,266 s each on 16 vCPUs (AMD EPYC, Intel Xeon).", "vibrations with outer waters by B3LYP-D4 in C-PCM water, in PySCF, 20 runs (43 to 61 atoms): 1,513 to 3,743 s each on 32 vCPUs (AMD EPYC, Intel Xeon).", "def2-TZVPD single points in PySCF, in three functionals in SMD water, 3 runs (43 atoms): 539 to 565 s each on 16 vCPUs (AMD EPYC).", "a search by a learned potential (OrbMol-v2, with a cheap continuum), with single points by B3LYP-D4 in C-PCM water in PySCF, 2 runs (21 to 28 atoms): 308 to 761 s each on 16 vCPUs (AMD EPYC).", "relaxation of the likeliest forms by B3LYP-D4 in C-PCM water, in PySCF, 2 runs (21 atoms): 449 to 549 s each on 8 vCPUs (AMD EPYC).", "a search by a learned potential (OrbMol-v2, with a cheap continuum), with single points and forces by B3LYP-D4 in C-PCM water in PySCF, 3 runs (21 to 31 atoms): 368 to 940 s each on 16 vCPUs (AMD EPYC).", "vibrations by B3LYP-D4 in C-PCM water, in PySCF, 4 runs (21 to 25 atoms): 385 to 1,255 s each on 16 vCPUs (AMD EPYC, Intel Xeon).", "def2-TZVPD single points in PySCF, in three functionals in SMD water, 8 runs (57 to 61 atoms): 830 to 1,299 s each on 32 vCPUs (AMD EPYC, Intel Xeon).", "relaxation of the likeliest forms by B3LYP-D4 in C-PCM water, in PySCF, 4 runs (25 atoms): 104 to 482 s each on 16 vCPUs (AMD EPYC, Intel Xeon).", "def2-TZVPD single points in PySCF, in four functionals in SMD water, and in ωB97M-V also in C-PCM and a vacuum, 6 runs (25 atoms): 723 to 1,115 s each on 8 vCPUs (AMD EPYC, Intel Xeon).", "relaxation with outer waters by B3LYP-D4 in C-PCM water, in PySCF, 2 runs (61 atoms): 1,092 to 1,400 s each on 32 vCPUs (AMD EPYC, Intel Xeon)."]}